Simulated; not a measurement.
{"material": "amorphous Ag₂₅Te₆₆Se₉", "nominal_atomic_percent": {"Ag": 25.0, "Se": 9.0, "Te": 66.0}, "how_its_cells_were_made": "The learned potential PET-MAD-S 1.6 cooled 6 melts of about 100 atoms (starting temperature 900 to 1000 K) at 7.2 to 7.9 K/ps, under 1 GPa and with its pressure corrected to DFT's, to 45% of their starting temperature, and then to 300 K in a few ps. VASP, in r²SCAN+rVV10 without spin, then relaxed each glass's atoms and volume at 0 K. The melts were cooled under a load, which was chosen to bring six trial glasses near their measured densities. So fast a quench leaves more disorder than a real glass has, and the composition may really crystallise or unmix.", "cell": "Number 6 of 6. One cell's values scatter about the glass's.", "atoms_in_the_cell": {"Ag": 26, "Se": 9, "Te": 68}, "structure": {"method": "A learned potential's quench, last relaxed in r²SCAN+rVV10 by our DFT code.", "cubic_cell_side_angstrom": 14.507, "positions_angstrom": {"Ag": [[5.06, 11.56, 8.61], [1.1, 4.12, 5.44], [8.22, 12.78, 3.03], [12.2, 11.08, 10.05], [7.24, 0.76, 7.62], [9.82, 13.75, 12.49], [5.8, 11.31, 11.45], [12.48, 0.9, 5.88], [5.84, 2.31, 11.88], [14.3, 12.28, 13.35], [11.46, 8.23, 13.91], [12.66, 2.94, 12.4], [8.85, 9.27, 13.82], [9.07, 5.37, 12.04], [2.52, 11.38, 4.86], [8.69, 7.8, 7.33], [9.14, 3.88, 3.76], [6.33, 2.56, 5.51], [8.01, 4.46, 0.84], [14.35, 9.13, 10.21], [2.43, 1.41, 7.19], [6.86, 7.94, 1.16], [11.6, 12.63, 0.1], [5.61, 0.1, 13.99], [14.38, 1.95, 2.36], [2.72, 14.2, 11.53]], "Se": [[6.53, 2.82, 9.27], [12.41, 0.38, 1.32], [6.75, 4.54, 12.87], [12.12, 4.98, 0.93], [13.4, 2.98, 4.54], [1.5, 11.96, 11.24], [2.2, 0.96, 3.25], [8.58, 1.62, 12.57], [10.01, 11.41, 6.28]], "Te": [[11.51, 5.61, 6.85], [5.25, 6.52, 12.14], [13.37, 13.76, 10.11], [12.26, 2.68, 8.23], [11.77, 4.94, 4.06], [6.65, 6.72, 8.77], [9.11, 2.12, 6.18], [3.34, 2.61, 4.96], [2.38, 7.94, 10.49], [12.26, 11.22, 4.25], [6.76, 9.7, 5.77], [5.93, 5.48, 2.47], [1.35, 13.41, 0.77], [0.66, 13.41, 4.18], [10.04, 9.09, 9.64], [0.26, 14.19, 6.8], [8.01, 13.35, 0.16], [10.57, 11.01, 12.47], [10.17, 0.11, 4.57], [13.07, 7.85, 1.76], [10.19, 7.77, 3.47], [13.49, 9.71, 12.81], [5.74, 14.0, 2.84], [6.77, 2.62, 2.59], [7.68, 11.12, 9.44], [4.68, 13.19, 5.31], [4.02, 7.31, 4.57], [7.6, 12.4, 5.85], [6.41, 10.06, 2.97], [3.28, 10.58, 12.43], [3.58, 9.7, 2.92], [1.74, 1.79, 9.83], [6.73, 10.94, 14.14], [10.4, 11.26, 2.17], [9.36, 6.96, 0.74], [1.9, 1.36, 13.65], [5.43, 14.2, 11.16], [4.13, 2.03, 0.84], [4.41, 7.93, 14.43], [1.18, 5.8, 12.64], [0.33, 5.97, 7.38], [3.86, 12.27, 0.36], [10.25, 1.56, 2.04], [8.83, 13.75, 9.65], [14.2, 3.68, 0.22], [13.88, 10.17, 7.66], [10.35, 2.09, 10.26], [0.81, 8.1, 14.37], [11.1, 8.34, 6.21], [14.11, 3.64, 10.1], [10.14, 3.23, 13.96], [1.64, 6.36, 3.49], [12.24, 7.18, 9.78], [4.74, 14.25, 8.1], [11.15, 13.02, 8.19], [1.91, 11.39, 7.64], [12.63, 0.06, 12.67], [8.59, 4.23, 9.28], [11.71, 5.92, 12.15], [0.34, 8.03, 5.43], [5.54, 5.16, 6.39], [3.68, 9.27, 8.14], [7.71, 7.9, 11.31], [14.4, 10.25, 2.62], [3.01, 3.51, 11.68], [2.78, 5.77, 8.66], [7.83, 6.18, 4.93], [3.76, 4.87, 0.64]]}}, "density": {"method": "The volume that VASP's r²SCAN+rVV10 gave after the learned potential's quench.", "known_error": "It was about 4% under the measured density in 32 chalcogenide glasses and films.", "g_per_cm3": 6.63}, "thermal_conductivity": {"method": "Calculated by the harmonic theory of Allen and Feldman, in r²SCAN+rVV10 without spin, by our plane-wave PAW DFT code. That relaxed the cell's atoms again at its volume, to 0.003 eV/Å, and found its force constants by perturbation theory, at 420 eV and Γ. They were interpolated to 4×4×4 wavevectors. The long-ranged forces of the Born charges are left out in this cell, where the filled and empty levels at that k-point, which may be a defect's, lie within 0.5 eV, and the levels there are smeared by 0.05 eV. A mode's diffusivity sums its couplings to the others by the heat flux, and we gave that sum's delta function a Gaussian's standard deviation of 0.27 meV, which is four spacings of the lower half of the modes. The modes have Bose–Einstein statistics, and the structure is frozen at every temperature. Anharmonicity, the long free paths of sound waves, any electrons' heat and a film's interfaces are left out.", "known_error": "It usually reads low, and it failed its check on changes. For about 35 chalcogenide glasses and films at room temperature, it gave a median of about 0.75 of the measured value, and 0.6 to 1.15 for eight in ten. Most bulk selenides read about 0.7, as did Ge₂Sb₂Te₅, the best-measured film, while one laboratory's films and two Te-rich glasses mostly read high. It followed the changes among bulk Ge–Ga–Se glasses, but among like tellurides it did worse than assuming none. Other temperatures are unchecked, and many such glasses soften or crystallise below 600 K.", "at_300_k_w_per_m_k": 0.181, "along_x_y_and_z_at_300_k_w_per_m_k": [0.167, 0.181, 0.194], "by_temperature_w_per_m_k": {"100 K": 0.169, "150 K": 0.176, "200 K": 0.179, "250 K": 0.18, "300 K": 0.181, "400 K": 0.182, "500 K": 0.182, "600 K": 0.182}}, "run_times": ["r²SCAN+rVV10 relaxation, perturbation theory and Allen–Feldman sums in our DFT code (103 atoms): 4,677 s on 16 vCPUs (AMD EPYC)."]}